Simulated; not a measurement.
{"formula": "Ba2InPaO6", "space_group": "Fm-3m", "property": "band gap", "method": {"name": "HSE06, without phonons or spin–orbit coupling, but for the values that name the coupling", "program": "dft", "known_error": "In our three tests on gaps that end in an empty f level, HSE06 without spin–orbit coupling lay 0 to 1.1 eV above the measured optical gap."}, "notes": ["The change that spin–orbit coupling makes to the gap is from HSE06 made self-consistent with it.", "Coordinates of k are in the reciprocal axes of the conventional cell.", "The remaining notes are on the crystal's structure and ground state.", "Few compounds of Pa have been made, so a missing competing phase is likelier than usual."], "structure": {"cell": {"a": 8.638}, "sites": [["Ba", "8c", 0.25, 0.25, 0.25], ["In", "4a", 0, 0, 0], ["Pa", "4b", 0.5, 0.5, 0.5], ["O", "24e", 0.2499, 0, 0]], "relaxed_in": "r²SCAN", "starting_structure": "a calculated one from the Alexandria database"}, "values": {"band_gap_eV": 5.23, "gap_type": "direct", "valence_top_at": "L", "conduction_bottom_at": "L", "least_direct_gap_eV": 5.23, "band_gap_with_spin_orbit_eV": 4.89, "least_direct_gap_with_spin_orbit_eV": 4.89}, "ground_state": {"method": "r²SCAN", "program": "dft", "energy_above_hull_meV_per_atom": 0, "band_gap_eV": 3.67, "band_gap_with_spin_orbit_eV": 3.33, "magnetic_order": "none"}, "notes_on_the_results": {"notes": ["The valence bands are as high at a point near k = (0.54, 0.54, 0), to within 0.01 eV."]}, "run_times": {"this_property": ["HSE06 single point with band energies, 2 runs (10 atoms, 3×3×3 k-mesh): 22 s (bands at 3 k-points) and 26 s (bands at 5 k-points) on 16 vCPUs (AMD EPYC).", "HSE06+SOC single point with band energies (10 atoms, 3×3×3 k-mesh, bands at 3 k-points): 79 s on 16 vCPUs (AMD EPYC).", "Together these used 34 vCPU-minutes."]}}